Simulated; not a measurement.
{"title": "A matched pair for the selective deposition of Mo: Mo(CO)₆, with pyridine as the inhibitor, on Mo(110) and on SiO₂", "precursor": "Mo(CO)₆ [hexacarbonylmolybdenum]", "inhibitor": "pyridine", "co-reactant": "H₂ [hydrogen]", "series": ["Selective deposition: each precursor, after pyridine, on two surfaces. The first is bare Mo(110), and the second is amorphous SiO₂ with 4.1 OH per nm²", "Selective deposition: Mo(CO)₆ [hexacarbonylmolybdenum], after each inhibitor, on two surfaces. The first is bare Mo(110), and the second is amorphous SiO₂ with 4.1 OH per nm²"], "method": "Plane-wave PAW DFT, on periodic slabs. Learned potentials quenched any glass and proposed the poses and paths, and r²SCAN+rVV10 refined the lowest, so it gives the structures, bond lengths and charges. The other functionals' energies are single points on those structures, with hybrids only where the slab has a gap. A lower pose or path may exist, and only a few sorts of first reaction were searched. On a layer those were up to three sorts at what is left of the surface, and one attack on the inhibitor.", "known_errors": "Such calculations failed our test of whether they predict a measured selectivity. A kinetic rule, which we fixed beforehand, turned their energies into a call of growth on one surface, on the other, or with no selectivity. It was right for 22 of 50 published cases (44%), where always saying “no selectivity” is right for 25. Of the 25 selective cases it got 6 and had 3 backwards, and it called 9 of the other 25 selective. Where all the functionals agreed it was right for 19 of 38. On 24 further cases it got 11, as does that same guess. This tests the slabs, the energies and that rule together, and says nothing of any one energy's accuracy. The simpler comparisons of rates that are given here weren't tested themselves, and neither they nor the methods' agreement should be read as a forecast of whether or where a film grows. Each surface is one small, ideal patch, which is taken to stay as it is. A rate is that of the most reactive site that was found, however scarce, so a face with few such sites can seem as reactive as one with many. Steps, grain boundaries, dirt, later reactions, the precursor's decomposition in the gas and the growth of nuclei are left out, so a ratio of first steps' rates isn't a film's selectivity. This method's transition states missed our check against measurements: r²SCAN+rVV10 put 18 of 19, mostly of small molecules on silicon and metals, lower against the gas than experiments do, and was off by 0.38 eV on average (76% of their mean size, or 3.7 decades in a rate at 250 °C), and rev-vdW-DF2 by 0.30 eV (59%). A second check judged r²SCAN+rVV10's mean errors by pass marks that we fixed beforehand. Its measurements are mostly of small molecules, and its desorptions mostly of weakly bound ones, near 200 K. The 55 free-energy barriers to desorption from metals were 22% off, mostly too high, which passes, but is no better than guessing one value for all (rev-vdW-DF2 was 30% off, mostly too low, and misses). Without Au and Ag r²SCAN+rVV10's error is 32%, which would miss. The 31 on bare oxides and graphite were 18% off, which passes (rev-vdW-DF2 was 29% off, and misses). The 20 prefactors of desorption were 1.5 decades off, mostly too high, which only just passes, but is no better than guessing one value for all. The 16 free-energy barriers to a first reaction on metals were 26% off, mostly too low, which misses (rev-vdW-DF2 was 26% off, mostly too low, and misses). The 14 free-energy barriers to a layer's decomposition on metals were 51% off, mostly too high, which misses, and is no better than guessing one value for all (rev-vdW-DF2 was 50% off, and misses). The worst was four times too high, in a perfect layer that left its fragments no free site, and 3 more layers gave no value. The 10 chances that a precursor reacts at a collision were 4.2 decades off, too high in 8, which misses, and is no better than guessing one value for all (rev-vdW-DF2 was 4.0 decades off, too high in 8, and misses). About half of those references are our estimates from the dose that saturates a face, whereas the calculation is for its best site. The 12 chances that H₂ or CH₄ reacts at a collision with a metal were 1.6 decades off, too high in 12, which passes (rev-vdW-DF2 was 1.0 decades off, too high in 10, and passes). The 43 full layers' densities were 27% off, which misses. On metals the outcome was right for 42 of 43 molecules that react on heating, and 18 of 27 that leave whole, which misses. Another 5 of its slowest cases hadn't ended. No rate was checked for a precursor of Mo, Ru or Hf, on a native oxide, or for any precursor on a layer. The SiO₂ slab isn't in its lowest form. The values here count from the slab as it was prepared, unless they say otherwise.", "definitions": "Energies are electronic ones, in eV, with no zero-point term. A binding energy, a top and a reaction energy count from the surface and the molecule apart, and are negative where they lie lower. A reaction's top is its highest saddle, or what stands in for one, and its products may lie higher still. Its barrier is that top above the whole molecule's bound state, as it's given. No barrier was searched between that state and the gas or a path's start, so the desorption barrier is taken as the binding's size. A reaction's values are those of the site where its path was followed, and its product may lie lower at another. A table of the fastest reaction's rates takes each method's own fastest at each temperature. But on a layer each reaction's way in from the gas was followed too, and gives the top where it's the harder step. A layer's loss counts from the intact layer, with any co-reactant apart. It's that of one of the better-held molecules, so a weaker one may go sooner, and the last ones later. A method that has no value for it is given r²SCAN+rVV10's in the fates. Those and the uptakes are a freshly dosed layer's, before any co-reactant. A star marks what is bound to the surface, and ·H a molecule or ligand that has taken up a hydrogen.", "rates": {"about": "Rates are by transition-state theory, from each named method's energies on r²SCAN+rVV10's structures, with a value for each temperature. The spread is the range of the methods' logarithms. rev-vdW-DF2 and optB88-vdW are close kin, so their agreement shows little. Gases are ideal, with their translation, rigid rotation, symmetry number and spin. Calculated vibrations are r²SCAN+rVV10's harmonic ones, of the whole molecule and of the surface's light atoms that it engages. A small imaginary one counts as real, and any under 50 cm⁻¹ is raised to that. Estimated vibrations come from a rule of ours, which turns a gas's rigid motions into soft vibrations and is fitted to calculated ones, so their prefactors are only typical ones. On 919 calculated states, most of them outside that fit, it misses the free energy's thermal part by 12% on average (about 13-fold in a rate at 280 °C), and by far more with bulky ligands, so it's shifted to match a like calculated state where there is one. For a bulky precursor that is bonded or reacting on an insulator's layer, that shift instead comes from fits of ours to how tightly its structure is held, made on about 4,000 calculated states. With each face left out in turn, they miss those states' thermal part by 5% on average (about threefold in a rate at 250 °C). They're less sure in the most crowded states, and at a top that is no saddle. On a conductor's layer the same fits are used, and are less sure, since they were made on insulators. They're corrected there by half of their mean miss on the clean face, for that precursor or else for others. Every site is taken to cover 0.2 nm², to match the calculated one, to ignore its neighbours and to trap each molecule that strikes it while it's empty. Desorption follows from that by detailed balance. “At once” marks a constant over kT/h, about 10¹³ s⁻¹, where this theory fails and no spread is given. A reaction's rate is how fast an unreacted site is converted for good, if that were its only reaction. A product can fall back until its by-product leaves, or until a further step uses it up, which is assumed to take a second. Only the time that a site spends unreacted is counted, unless a reaction's note says otherwise, so a rate can exceed that step's. A layer's group that leaves as a molecule counts as lost only once it's in the gas. An H atom that splits off an arriving molecule on a metal is assumed not to return. The rate includes the wait for a molecule, so it can't exceed the collisions, and methods that all reach that limit may still differ on the barrier. Tunnelling, other conformers and a weakly bound molecule's free gliding are left out, so the spread isn't the whole error. These are single steps on an ideal face, and not rates of growth.", "celsius": [150, 250, 350], "pressures_Pa": {"precursor": 10, "inhibitor": 100, "co-reactant": 100}}, "surfaces": {"Mo(110)": {"is": "bare Mo(110)", "work_function_eV": {"r²SCAN+rVV10": 4.74}}, "SiO₂": {"is": "amorphous SiO₂ with 4.1 OH per nm²", "note": "This is one patch of 1.5 nm² of one glass, whose sites differ from each other and from other patches'. It has strained small rings, and hollows about 5 Å deep.", "slab's_band_edges_from_the_vacuum_eV": {"r²SCAN+rVV10": {"highest_filled": -8.15, "lowest_empty": -1.93}, "HSE06-D3(BJ)": {"highest_filled": -9.09, "lowest_empty": -1.75}}}}, "precursor_on_the_clean_surfaces": {"Mo(110)": {"cell": "1.12 nm², 64 atoms before the gas, 3×3 k-points and 540 eV", "doubts": ["Some of these results are doubtful; see the notes after them."], "whole_molecule": {"held_by": "9 bonds between its C and the face's Mo, 4 bonds between its Mo and the face's Mo and 5 bonds between its O and the face's Mo", "shortest_distances_Å": {"its C to the face's Mo": 2.02, "its Mo to the face's Mo": 2.69, "its O to the face's Mo": 2.12}, "its_most_stretched_bond": "Mo–C, by 22%", "bader_charge_of_the_bound_molecule_e": -3.18, "binding_energy_eV": {"r²SCAN+rVV10": -5.35, "rev-vdW-DF2": -4.77, "optB88-vdW": -4.51, "spread": "0.84 eV (16%)"}, "vibrations": "calculated", "desorption": {"log10_prefactor_per_second_at_250_C": 20.0, "log10_rate_constant_per_second": {"r²SCAN+rVV10": [-44.3, -32.0, -23.7], "rev-vdW-DF2": [-37.4, -26.4, -19.0], "optB88-vdW": [-34.3, -23.9, -16.9], "spread": [10.0, 8.1, 6.8]}}}, "fastest_reaction_by_r²SCAN+rVV10_at_250_C": {"equation": "Mo(CO)₆ → Mo(CO)₅* + CO*", "doubts": ["Some of these results are doubtful; see the notes after them."], "sort": "scission of its Mo–CO bond", "lengths_at_its_top_Å": {"Mo–C, parting": 2.7}, "bader_charge_of_the_gas's_atoms_at_its_end_e": -3.06, "reaction_energy_eV": {"r²SCAN+rVV10": -5.92, "rev-vdW-DF2": -5.3, "optB88-vdW": -5.03, "spread": "0.89 eV (15%)"}, "vibrations": "calculated", "log10_prefactor_per_second_at_250_C": 12.5, "notes_on_the_results": {"doubts": ["One of its bonds parts where no saddle was located, so its saddle is that of another stage.", "Its reaction energy is that of a lower form of the product, to which no way was calculated."]}}, "notes_on_the_results": {"doubts": ["The bound molecule has a bond far longer than in the gas (Mo–C, by 22%), so it's only loosely called whole."]}}, "SiO₂": {"cell": "1.45 nm², 101 atoms before the gas, 1×1 k-points and 540 eV", "whole_molecule": {"held_by": "2 hydrogen bonds between its O and the face's H", "shortest_distances_Å": {"its O to the face's H": 1.9}, "bader_charge_of_the_bound_molecule_e": 0.0, "binding_energy_eV": {"r²SCAN+rVV10": -0.76, "rev-vdW-DF2": -0.64, "optB88-vdW": -0.95, "HSE06-D3(BJ)": -0.89, "ωB97M-V": -0.78, "spread": "0.31 eV (41%)"}, "vibrations": "calculated", "desorption": {"log10_prefactor_per_second_at_250_C": 17.6, "log10_rate_constant_per_second": {"r²SCAN+rVV10": [9.9, 11.4, 12.3], "rev-vdW-DF2": [11.3, 12.5, "at once"], "optB88-vdW": [7.5, 9.5, 10.8], "HSE06-D3(BJ)": [8.3, 10.1, 11.3], "ωB97M-V": [9.6, 11.1, 12.2], "spread": [3.8, 3.0, null]}}}, "fastest_reaction_by_r²SCAN+rVV10_at_250_C": {"equation": "Mo(CO)₆ → Mo(CO)₅* + CO", "sort": "loss of its CO to the gas", "lengths_at_its_top_Å": {"Mo–C, parting": 3.02, "Mo–O, forming": 2.88}, "reaction_energy_with_the_by_product_in_the_gas_eV": {"r²SCAN+rVV10": 0.25, "rev-vdW-DF2": 0.41, "optB88-vdW": 0.06, "HSE06-D3(BJ)": 0.16, "ωB97M-V": 0.05, "spread": "0.36 eV (144%)"}, "desorption_barrier_of_the_by_product_eV": {"r²SCAN+rVV10": 0.11, "rev-vdW-DF2": 0.09, "optB88-vdW": 0.14, "HSE06-D3(BJ)": 0.12, "ωB97M-V": 0.11, "spread": "0.05 eV (45%)"}, "vibrations": "calculated", "log10_prefactor_per_second_at_250_C": 13.3}}}, "inhibitor_on_the_clean_surfaces": {"Mo(110)": {"cell": "1.12 nm², 64 atoms before the gas, 3×3 k-points and 510 eV", "whole_molecule": {"held_by": "1 bond between its N and the face's Mo and 9 bonds between its C and the face's Mo", "shortest_distances_Å": {"its N to the face's Mo": 2.08, "its C to the face's Mo": 2.2}, "its_most_stretched_bond": "C–N, by 6%", "bader_charge_of_the_bound_molecule_e": -1.15, "binding_energy_eV": {"r²SCAN+rVV10": -3.17, "rev-vdW-DF2": -2.86, "optB88-vdW": -2.65, "spread": "0.52 eV (16%)"}, "vibrations": "calculated", "desorption": {"log10_prefactor_per_second_at_250_C": 18.3, "log10_rate_constant_per_second": {"r²SCAN+rVV10": [-19.7, -12.4, -7.5], "rev-vdW-DF2": [-16.0, -9.4, -5.0], "optB88-vdW": [-13.6, -7.4, -3.3], "spread": [6.1, 5.0, 4.2]}}}, "fastest_reaction_by_r²SCAN+rVV10_at_250_C": {"equation": "pyridine → C₅H₄N* + H*, by C–H scission", "doubts": ["Some of these results are doubtful; see the notes after them."], "sort": "scission of one of its C–H bonds", "lengths_at_its_top_Å": {"C–H, parting": 1.66}, "bader_charge_of_the_gas's_atoms_at_its_end_e": -1.78, "reaction_energy_eV": {"r²SCAN+rVV10": -3.29, "rev-vdW-DF2": -2.95, "optB88-vdW": -2.74, "spread": "0.55 eV (17%)"}, "vibrations": "calculated", "log10_prefactor_per_second_at_250_C": 13.4, "notes_on_the_results": {"doubts": ["By r²SCAN+rVV10 at 250 °C its H could return within a second, so its rate holds only if that H is carried off."]}}}, "SiO₂": {"cell": "1.45 nm², 101 atoms before the gas, 1×1 k-points and 540 eV", "whole_molecule": {"held_by": "1 hydrogen bond between its N and the face's H", "shortest_distances_Å": {"its N to the face's H": 1.55}, "bader_charge_of_the_bound_molecule_e": 0.1, "binding_energy_eV": {"r²SCAN+rVV10": -1.17, "rev-vdW-DF2": -1.15, "optB88-vdW": -1.32, "HSE06-D3(BJ)": -1.28, "ωB97M-V": -1.12, "spread": "0.20 eV (17%)"}, "vibrations": "calculated", "desorption": {"log10_prefactor_per_second_at_250_C": 16.7, "log10_rate_constant_per_second": {"r²SCAN+rVV10": [3.8, 6.3, 7.9], "rev-vdW-DF2": [4.1, 6.5, 8.1], "optB88-vdW": [2.1, 4.9, 6.8], "HSE06-D3(BJ)": [2.5, 5.3, 7.1], "ωB97M-V": [4.4, 6.7, 8.3], "spread": [2.3, 1.8, 1.5]}}}, "reactions": "None was found, of the sorts that are searched."}}, "inhibitor_layers": {"Mo(110)": {"form": "a layer of C₅H₄N from pyridine, held by N–Mo and C–Mo bonds (pyridine → C₅H₄N* + ½ H₂)", "molecules_in_the_cell": 7, "molecules_per_nm2": 4.6, "height_Å": 5.1, "bonds_to_the_face": {"C–Mo": {"for_each_molecule": 2.7, "mean_Å": 2.32}, "N–Mo": {"for_each_molecule": 2.3, "mean_Å": 2.28}}, "share_of_the_face_hidden_from_above": 0.93, "widest_opening_from_above_Å": 1.1, "widest_opening_with_one_missing_Å": 1.5, "energy_of_adding_the_first_eV": {"r²SCAN+rVV10": -2.46, "rev-vdW-DF2": -2.28, "optB88-vdW": -2.1, "spread": "0.36 eV (15%)"}, "loss_by_H₂": {"equation": "C₅H₄N* + H₂ → pyridine + H*", "doubts": ["Some of these results are doubtful; see the notes after them."], "reaction_energy_with_the_by_product_in_the_gas_eV": {"r²SCAN+rVV10": 0.96, "rev-vdW-DF2": 0.82, "optB88-vdW": 0.85, "spread": "0.14 eV (15%)"}, "vibrations": "calculated", "log10_rate_per_molecule_per_second": {"r²SCAN+rVV10": [-11.6, -5.9, -2.1], "rev-vdW-DF2": [-7.7, -2.7, 0.4], "optB88-vdW": [-7.2, -2.4]}, "notes_on_the_results": {"doubts": ["Its path passes through a minimum at -1.45 eV in r²SCAN+rVV10, and its rate includes the wait there, with another state's vibrations standing in for that minimum's.", "Its saddle is DFT's version of a proposed path's top, and wasn't joined to the reactants and the product, so a higher one may lie on the way.", "The saddle relaxes back to a split H₂, whose energy is known only in r²SCAN+rVV10. The other methods' rates shift that by their median difference in 35 like losses on this face.", "The layer is crowded, in that its weakest molecule gains 1.4 eV less than a lone one in r²SCAN+rVV10. Any one molecule's loss can relieve that, so a fast loss may only thin the layer."]}}}, "SiO₂": {"form": "a layer of whole pyridine molecules (pyridine → pyridine*)", "doubts": ["Some of these results are doubtful; see the notes after them."], "molecules_in_the_cell": 3, "molecules_per_nm2": 2.1, "height_Å": 2.8, "hydrogen_bonds": {"the face's O–H to its N": {"for_each_molecule": 1.0, "mean_Å": 1.63}}, "share_of_the_face_hidden_from_above": 0.55, "widest_opening_from_above_Å": 5.6, "widest_opening_with_one_missing_Å": 5.7, "face's_protons_left_in_the_cell": {"O–H": 6}, "energy_of_adding_the_first_eV": {"r²SCAN+rVV10": -1.17, "rev-vdW-DF2": -1.15, "optB88-vdW": -1.32, "HSE06-D3(BJ)": -1.28, "ωB97M-V": -1.12, "spread": "0.20 eV (17%)"}, "notes_on_the_results": {"doubts": ["By r²SCAN+rVV10 this form wouldn't be taken up in 100 s at 100 Pa and then stay for a second, between 100 and 300 °C, so the layer may not form.", "The layer that we call full hides 55% of the face, not counting the face's own groups, and has an opening 5.6 Å wide. One more molecule can be added, and only our criterion on its energy stops the layer there."]}}}, "precursor_on_a_full_layer": {"Mo(110)": {"cell": "1.54 nm², with 158 atoms in the slab and its layer, 2×2 k-points and a cutoff of 540 eV", "not_searched": ["The products of scission of its Mo–CO bond didn't keep their bonds as DFT relaxed them."], "whole_molecule": {"held_by": "no bond or hydrogen bond, going by distances", "shortest_distances_Å": {"its O to an inhibitor's H": 2.3}, "height_of_its_Mo_above_the_undisturbed_layer's_highest_heavy_atom_Å": 3.1, "bader_charge_of_the_bound_molecule_e": -0.11, "binding_energy_eV": {"r²SCAN+rVV10": -0.44, "rev-vdW-DF2": -0.35, "optB88-vdW": -0.57, "spread": "0.22 eV (50%)"}, "vibrations": "estimated", "desorption": {"log10_rate_constant_per_second": {"r²SCAN+rVV10": [12.5, "at once", "at once"], "rev-vdW-DF2": ["at once", "at once", "at once"], "optB88-vdW": [11.0, 12.0, 12.7]}}}}, "SiO₂": "It wasn't calculated, since this layer isn't shown to stay at any of these temperatures, by any of the methods."}, "precursor_on_a_layer_with_one_molecule_missing": {"Mo(110)": {"cell": "1.54 nm², with 148 atoms in the slab and its layer, 2×2 k-points and a cutoff of 540 eV", "not_searched": ["No further reaction was searched, since in the learned potential the precursor reacts freely with the face itself."], "whole_molecule": {"held_by": "no bond or hydrogen bond, going by distances", "shortest_distances_Å": {"its O to an inhibitor's H": 2.36}, "height_of_its_Mo_above_the_undisturbed_layer's_highest_heavy_atom_Å": 2.8, "bader_charge_of_the_bound_molecule_e": -0.09, "binding_energy_eV": {"r²SCAN+rVV10": -0.51, "rev-vdW-DF2": -0.35, "optB88-vdW": -0.58, "spread": "0.23 eV (45%)"}, "vibrations": "estimated", "desorption": {"log10_prefactor_per_second_at_250_C": 16.4, "log10_rate_constant_per_second": {"r²SCAN+rVV10": [11.6, 12.6, "at once"], "rev-vdW-DF2": ["at once", "at once", "at once"], "optB88-vdW": [10.9, 12.0, 12.7]}}}, "notes_on_the_results": {"doubts": ["The whole precursor binds more strongly once it has entered between the inhibitors, which is listed as a reaction."]}}, "SiO₂": "It wasn't calculated, since this layer isn't shown to stay at any of these temperatures, by any of the methods."}, "comparison": {"about": "These are calculated steps on ideal slabs, and no forecast of whether or where a film grows, even where the methods agree. A rule that we built on such steps called 22 of 50 published cases of selective deposition rightly (44%), where always saying “no selectivity” gets 25. What follows comes from the same states as the rates above. The precursor's uptake is how often an empty site gains it for at least a second. Where the bound molecule stays that long, every collision is assumed to count, less any that a calculated saddle before that state turns back. Otherwise it's the collisions times the chance of its likeliest reaction that leaves its central atom there. It has a range where a product can fall back or carry that atom off, or where the whole molecule, if it ignored its neighbours, would fill most sites but leaves within a second, as the further step that uses that state up takes a second or no time. Where r²SCAN+rVV10 has a by-product leave within that second, its calculated exit is the further step, and gives no range. By our own criterion the inhibitor stays where a lone molecule takes the layer's form within 100 s at 100 Pa, and then can't return to the gas within a second. A form that loses an H to a metal, or an acidic one to a bare metallic nitride's N or a metal's adsorbed O (whose hop to the metal is assumed), stays instead unless it's over 0.2 eV uphill in free energy, with that H adsorbed or gone as H₂ at 0.1 Pa, and always where we lack the H's energy. The layer is then taken to be complete, unless heat removes one of its molecules, or takes one over the top of a scission on a metal (other than a β hydrogen's), within a second, which may only thin it, and the precursor then has no rate. Nor has it where a form that wouldn't last crosses such a top, or loses one of two fragments other than H, sooner than it returns to the gas. Otherwise, where no form stays the surface is taken to be clean, though a few molecules may still break there, and where only another form does, whose layer wasn't calculated, the precursor has no rate. A layer is full by our own cut-off on what a further molecule gains, and a missing molecule's site is as it was before the inhibitor came. Further bonds, cross-links and reactions of a molecule's leftover ligands are left out, and only a few sorts of loss were searched. A form that has given off a by-product is assumed not to return, though on a hydroxylated oxide it might, by taking a neighbouring OH's proton.", "the_inhibitor's_fate": {"Mo(110)": {"note": "These leave out its decomposition, which has no calculated rate.", "r²SCAN+rVV10": ["stays unless it decomposes", "stays unless it decomposes", "stays unless it decomposes"], "rev-vdW-DF2": ["stays unless it decomposes", "stays unless it decomposes", "stays unless it decomposes"], "optB88-vdW": ["stays unless it decomposes", "stays unless it decomposes", "stays unless it decomposes"]}, "SiO₂": {"r²SCAN+rVV10": ["doesn't stay", "doesn't stay", "doesn't stay"], "rev-vdW-DF2": ["doesn't stay", "doesn't stay", "doesn't stay"], "optB88-vdW": ["doesn't stay", "doesn't stay", "doesn't stay"], "HSE06-D3(BJ)": ["doesn't stay", "doesn't stay", "doesn't stay"], "ωB97M-V": ["doesn't stay", "doesn't stay", "doesn't stay"]}}, "log10_of_the_precursor's_uptake_on_Mo(110)_over_that_on_SiO₂": {"without the inhibitor": {"r²SCAN+rVV10": [9.9, 8.8, 8.1], "rev-vdW-DF2": [11.6, 10.3, 9.3], "optB88-vdW": [7.1, 6.6, 6.2], "spread": [4.5, 3.7, 3.1]}}, "at_250_C": {"the inhibitor": "By r²SCAN+rVV10, on Mo(110) the inhibitor stays unless it decomposes, and on SiO₂ it doesn't stay. On Mo(110) no rate is given for the layer's loss by heat. The film's own surface is like Mo(110), so in this model further doses of the inhibitor would fare on the film as they do there.", "without the inhibitor": "By r²SCAN+rVV10, on Mo(110) the precursor binds by 5.4 eV and stays, and is assumed to be taken up at every collision, which is an upper limit, as any barrier on its way in is left out. On Mo(110) its bound state already has a bond far longer than in the gas, and so is partly reacted. On SiO₂ the precursor is taken up by reacting (Mo(CO)₆ → Mo(CO)₅* + CO), at about 10^-5 s⁻¹. Its calculated uptake is at least tenfold faster on Mo(110) by all 3 methods."}}}